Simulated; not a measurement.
{"formula": "Ag4PdF7", "space_group": "P1", "property": "magnetic ground state among collinear orders", "method": {"name": "r²SCAN", "program": "dft", "known_error": "On insulators without a U in our tests, it told rightly whether a magnet has a net moment or is an antiferromagnet in 124 of 135, missed measured ordered moments by 0.4 μB on average, and gave an order to 9 of 22 that really have none. Its competing phases and elements may have used any of our builds. Put on one zero, their energies agreed within 0.13 meV per atom in nine of ten, but about one magnetic run in fifty ended in another state."}, "notes": ["The moments are spins alone, and a site's is that within a sphere whose radius is about 0.4 of its atom's shortest bond.", "A label such as Ag4 counts that element's sites, in the structure's order."], "caution": "Some of these results are doubtful; see the notes after them.", "values": {"magnetic_order": "ferrimagnetic", "kind_of_order_is_decided_in_this_method": false, "net_moment_μB_per_formula_unit": 1.0, "magnetisation_T": 0.068, "site_moments_μB": {"Ag4": -0.42, "Ag1": -0.05, "Ag3": -0.04, "Pd": 1.29, "F1": 0.14, "F7": -0.09, "F2": 0.14, "F3": -0.09, "F5": 0.06, "F4": -0.07}, "list_of_orders": [{"order": "parallel spins on Pd with Ag4 opposed", "energy_meV_per_magnetic_atom": 0}, {"order": "spins opposed in none of the Pd–Pd pairs at 3.26 Å, none at 5.77 Å and all at 9.69 Å", "energy_meV_per_magnetic_atom": 0.1}, {"order": "spins opposed in none of the Pd–Pd pairs at 3.26 Å, all at 5.77 Å and all at 9.69 Å", "energy_meV_per_magnetic_atom": 0.4}, {"order": "spins opposed in none of the Pd–Pd pairs at 3.26 Å, all at 5.77 Å and none at 9.69 Å", "energy_meV_per_magnetic_atom": 1.0}, {"order": "spins opposed in all of the Pd–Pd pairs at 3.26 Å, none at 5.77 Å and all at 9.69 Å", "energy_meV_per_magnetic_atom": 2.9}]}, "structure": {"cell": {"a": 3.258, "b": 5.767, "c": 9.693, "alpha": 72.96, "beta": 81.81, "gamma": 83.55}, "sites": [["Ag", "1a", 0, 0, 0], ["Ag", "1a", 0.0721, 0.5686, 0.8119], ["Ag", "1a", 0.3186, 0.8503, 0.3872], ["Ag", "1a", 0.6452, 0.4347, 0.184], ["Pd", "1a", 0.6856, 0.211, 0.6048], ["F", "1a", 0.1483, 0.4775, 0.5658], ["F", "1a", 0.2242, 0.9471, 0.6417], ["F", "1a", 0.3614, 0.1584, 0.1388], ["F", "1a", 0.5274, 0.678, 0.9733], ["F", "1a", 0.5933, 0.2394, 0.8202], ["F", "1a", 0.7556, 0.1856, 0.3901], ["F", "1a", 0.9366, 0.6956, 0.2447]], "relaxed_in": "r²SCAN", "starting_structure": "a calculated one from the Alexandria database"}, "ground_state": {"method": "r²SCAN", "program": "dft", "energy_above_hull_meV_per_atom": 33}, "notes_on_the_results": {"notes": ["By their coarse meshes of k-points, the list's energies can be several meV off.", "The crystal's relaxation began in space group Cm with 12 atoms in the primitive cell, and didn't keep that symmetry.", "The magnetic order is undecided, since the lowest states are too close to rank with confidence. One of them has opposed spins and no net moment, and the values are for another.", "This is the lowest state found from 36 collinear starts. The list's distances and energies, per Pd, are from rougher runs with fewer k-points, on one structure close to the final one. With the two compared states relaxed and with the full k-points, the best other state whose large spins aren't parallel lies 0.1 meV per Pd higher. In the rougher runs, an opposed order at +2.9 meV per Pd has a gap in r²SCAN that is 0.12 eV wider than parallel spins'. With the full k-points, and relaxed, the order of another kind that might have come closest (at +0.1 in the rougher runs) lies 0.1 meV per Pd above this state. The list leaves out further states, from +1.2 up.", "Parallel spins gain 144 meV per Pd by a distortion that changes the crystal's symmetry, to which an opposed order led, and the comparison allows for that.", "Without a U, the gap in r²SCAN of a compound with moments on an open d shell can be several times too narrow."]}}